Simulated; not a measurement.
{"step": "CH3CH(CH3)OH* → CH3CH(CH2)OH* + H*", "covered_by": "CH3*, 6 in the cell, or 5.9 a nm²", "face": "Ru(0001)", "about": "Part of a network of reactions for the thermal atomic layer deposition of Ru on itself. The slab was cut from the crystal at rev-vdW-DF2's lattice (a = 2.711, c = 4.276 Å), and is 6.4 Å thick, with its lowest 50% of atoms held. In rev-vdW-DF2's tests of this slab with Cl, CO and an adatom, a finer k-mesh than the energies' moved an energy of adsorption by up to 0.01 eV (0.5%), a wider cell (where the site was the same) by 0.01 eV (0.6%), and more held layers by 0.07 eV (3.3%), where the percentages are of those energies' mean size.", "method": "Plane-wave PAW DFT in our DFT code. rev-vdW-DF2 made the structures and vibrations, from starts that learned potentials proposed, and r²SCAN+rVV10, optB88-vdW and RPBE are single points on those structures. optB88-vdW is close kin to rev-vdW-DF2, so their agreement shows little. RPBE has no dispersion, so it binds large fragments too weakly, to the slab and to each other. A star marks what is adsorbed. Energies are electronic, with no zero-point energy unless they say so. PET-MAD ran with D3 dispersion. The slab is Ru64, with its lowest 32 atoms held, in a cell of 1.02 nm² by 25 Å, with a dipole correction. Its k-mesh is 2×2 shifted for structures and 3×3 shifted for energies, which are extrapolated from a Gaussian smearing of 0.2 eV. Each energy had a search for lower electronic states. rev-vdW-DF2's also tested for a magnet, and the other methods have spin only where it found one. In a bond or a structure the slab's atoms are marked (s) and the layer's (l), and z is from the slab's highest atom under the layer alone. Atoms count as bonded within 1.22 times the sum of their covalent radii plus 0.1 Å, and hollows of different stacking aren't told apart. Wavenumbers are with the slab held still, so by the reduced mass the stretch of a bond to one of its atoms is too low, by up to about half where that atom is much the lighter. The layer is held still too, so the stretch of a heavy atom's bond to one of its light atoms can be several times too low. The layer's copies are spectators, and whatever the equation names is added to them. Every structure has that same count, which stay whole on the slab but are arranged anew, and its energy is taken against the layer alone, as its own search arranged it, which needn't be the lowest way. What is added can squeeze the spectators into the rest of a small cell, which can cost more than on a wide face at this coverage. Only a metal atom that is added, bare or in a complex, may bond to spectators, and not if one of its ligands is their like. Any other bond to one counts as another species, and so as another step. Whether such a layer would form, or last at a process's temperature, isn't tested here. Each reactant and product is at its lowest found, in a cell of its own with the whole layer.", "the_layer_alone_in_rev-vdW-DF2": {"copies_by_their_bonds": {"C to 3 Ru": 4, "C to 2 Ru": 2}}, "search": "The learned potential PET-MAD began 18 scans and 40 guesses with the bonds half made, tried tops in 64 further arrangements of the spectators, and refined the lowest. DFT tried 3 of its lowest paths, and a lower one may exist. Moves between sites, of the spectators too, are taken to be faster than the step.", "known_errors": ["Against 15 barriers of small molecules on Ru, Rh, Ir and NiAl, derived from measurements (three are those of functionals that match molecular beams, one of them RPBE), the mean absolute error was 0.41 eV (46% of the mean size) in rev-vdW-DF2, 0.50 (55%) in r²SCAN+rVV10, 0.35 (39%) in optB88-vdW and 0.16 (18%) in RPBE. On average rev-vdW-DF2 put the 7 from the gas 0.56 eV (77%) too low, the 5 splittings on the surface 0.29 eV (31%) too low and the 3 recombinations 0.28 eV (22%) too high. In rev-vdW-DF2, 29 differences between them of over 0.2 eV (0.87 on average) were 58% off, and 86% had the right sign. So rev-vdW-DF2 missed our pass mark (0.2 eV and 25%, with differences under 50% off and 85% right in sign). RPBE met it. Trends between faces are barely tested. No measured case had a halogen, a precursor or a large ligand, or was on Mo or a silicide.", "That check is of clean faces. Among spectators only two values were checked, water's binding among O on Ru and CO's barrier to burning among O on Rh (with 0.44 of a layer, against the measured 0.5), and the mean absolute error was 0.18 eV (20% of the mean size) in rev-vdW-DF2, 0.33 (37%) in r²SCAN+rVV10, 0.18 (21%) in optB88-vdW and 0.27 (30%) in RPBE. These are too few for a pass.", "A lower arrangement may exist. A fragment that is no step's reactant has seldom had such a start.", "Of 161 random states and tops on covered faces, a search twice as long from another seed found one lower by over 0.1 eV for 29 (18%), by 1.12 eV at most, and only a higher one for 25. It found one for 1 of the 2 that had none.", "In 14 random cases with no spin in the narrower cells, VASP's r²SCAN+rVV10 gave the saddles' heights over their two ends within 0.008 eV of this program's on average (1.0% of their mean size), and 0.04 eV at worst."], "outcome": "The top is a saddle that was converged on DFT's forces, with a negative curvature along its mode. DFT relaxations from its two sides gave the structures before and after it. Those could stop at 0.05 eV/Å, so either may be a shelf and no true minimum.", "top_above_the_reactants_eV": {"covered": {"rev-vdW-DF2": 0.88, "r²SCAN+rVV10": 0.9, "optB88-vdW": 0.9, "RPBE": 1.16, "range": "0.28 eV, 29% of their mean size (0.02 eV without RPBE)"}, "clean": {"rev-vdW-DF2": 0.6, "r²SCAN+rVV10": 0.57, "optB88-vdW": 0.71, "RPBE": 0.86}}, "top_above_the_free_molecule_eV": {"covered": {"rev-vdW-DF2": 0.29, "r²SCAN+rVV10": 0.2, "optB88-vdW": 0.09, "RPBE": 1.53, "range": "1.44 eV, 273% of their mean size (0.20 eV without RPBE)", "signs": "agree"}, "clean": {"rev-vdW-DF2": -0.31, "r²SCAN+rVV10": -0.54, "optB88-vdW": -0.25, "RPBE": 0.84}}, "rise_of_the_top_from_the_clean_face_eV": {"rev-vdW-DF2": 0.6, "r²SCAN+rVV10": 0.73, "optB88-vdW": 0.35, "RPBE": 0.69, "range": "0.38 eV, 64% of their mean size (0.38 eV without RPBE)", "signs": "agree"}, "rates": {"about": "By transition-state theory, at kT/h over the highest in free energy of the top and the two sides, with no tunnelling, diffusion or count of equivalent paths. Where two fragments meet, a constant is per site, and is to be multiplied by both coverages. The adsorbate's atoms vibrate harmonically on a rigid slab, with imaginary modes and those under 50 cm⁻¹ raised to that, which understates the entropy of what is loosely bound. They leave out the layer's own vibrations and the entropy of its arrangements. The products apart have no energy here, so no rise to them is counted.", "°C": [200, 300, 400], "forward": {"rev-vdW-DF2_zero_point_change_to_the_top_eV": -0.13, "rev-vdW-DF2_prefactor_over_the_top_at_300_°C_per_s": "5.7e+11", "log10_rate_constant_per_s": {"rev-vdW-DF2": [3.7, 5.2, 6.2], "r²SCAN+rVV10": [3.6, 5.0, 6.0], "optB88-vdW": [3.6, 5.0, 6.1], "RPBE": [0.8, 2.7, 4.1], "range": [2.9, 2.5, 2.1], "range_without_RPBE": [0.1, 0.2, 0.2]}}, "from_the_gas": {"about": "Of an ideal gas that is trapped at every collision, and then either leaves or takes this step, on 15 sites a nm². It assumes a free way to where the path begins, which may be a ready hole in the layer, so the real chance may be orders of magnitude lower.", "collisions_per_site_and_s_at_10_Pa": [10000.0, 9500.0, 8700.0], "log10_chance_per_collision_if_the_way_in_is_free": {"rev-vdW-DF2": [-7.3, -6.8, -6.4], "r²SCAN+rVV10": [-6.3, -6.0, -5.7], "optB88-vdW": [-5.2, -5.1, -4.9], "RPBE": [-20.5, -17.7, -15.7], "range": [15.3, 12.6, 10.8], "range_without_RPBE": [2.1, 1.7, 1.5]}}}, "in_rev-vdW-DF2": {"apart": {"CH3CH(CH3)OH*": "O to 1 Ru", "H*": "H to 3 Ru"}, "along_the_path": {"before": {"eV_against_the_top_on_the_structures_mesh": -0.72, "parting_C7–H8_Å": 1.11, "bonded": "O to 1 Ru"}, "top": {"eV_against_the_top_on_the_structures_mesh": 0.0, "parting_C7–H8_Å": 1.5, "bonded": "C to 1 Ru; H to 1 Ru; O to 1 Ru"}, "after": {"eV_against_the_top_on_the_structures_mesh": -0.58, "parting_C7–H8_Å": 2.38, "bonded": "C to 1 Ru; H to 3 Ru; O to 1 Ru"}}, "at_the_top": {"bonds_to_the_slab_Å": {"C7–Ru(s)": [2.33], "H8–Ru(s)": [1.7], "O11–Ru(s)": [2.22]}, "own_bonds_Å": {"C1–C5": 1.52, "C5–C7": 1.51, "C5–O11": 1.45}, "bader_charge_e": -0.15, "bader_charges_e": {"C1": 0.02, "C5": 0.45, "C7": -0.16, "O11": -1.07}, "work_function_eV": {"the_layer_alone": 3.84, "with_it": 3.76}, "wavenumbers_cm-1": "988i 47 121 156 168 211 238 251 421 458 471 541 560 740 824 915 960 1020 1077 1113 1133 1239 1295 1346 1357 1387 1437 1439 1730 2838 2935 2950 3002 3003 3021 3503", "to_the_nearest_spectators_Å": ["H12–C(l) 2.09", "H9–H(l) 2.19", "H6–H(l) 2.42"], "structure_Å": "C1 0.00 0.00 4.41; H2 -0.07 -0.93 4.99; H3 -0.78 0.68 4.79; H4 0.99 0.46 4.59; C5 -0.19 -0.29 2.93; H6 -1.20 -0.73 2.75; C7 0.87 -1.19 2.34; H8 0.04 -1.81 1.26; H9 0.91 -2.13 2.91; H10 1.86 -0.71 2.44; O11 -0.12 0.97 2.20; H12 -0.80 1.59 2.54; Ru(s) 1.09 -1.28 0.03; Ru(s) -0.29 1.03 -0.02; C(l) -1.54 3.52 2.18; H(l) 1.89 -3.90 2.07; H(l) -2.80 -2.52 2.54"}}, "notes": ["In RPBE the reactant lies above the free molecule at this structure, so barriers and rates from that state mean little there."], "doubts": ["The barrier to getting through the layer from the gas has no estimate here, and may be what limits this step."], "run_times": ["a search for a fragment's layers with the learned potential PET-MAD (120 atoms): 2,572 s on 16 vCPUs (AMD EPYC).", "anneals by molecular dynamics, and relaxations with a learned potential, and not DFT (88 atoms): 100 s on one shared H100.", "relaxations with a learned potential, and not DFT (88 atoms): 2 s on one shared H100.", "rev-vdW-DF2 relaxation of a slab in our DFT code, 4 runs (88 atoms): 51 to 123 s each on 16 vCPUs (AMD EPYC).", "rev-vdW-DF2 single point on a slab in our DFT code, with a search for lower electronic states, 4 runs (88 to 100 atoms): 25 to 740 s each on 16 vCPUs (AMD EPYC, Intel Xeon).", "a search for a fragment's poses with the learned potential PET-MAD (76 atoms): 499 s on 16 vCPUs (AMD EPYC).", "a search for a step's saddles with the learned potential PET-MAD, 2 runs (76 to 100 atoms): 491 to 1,572 s each on 16 vCPUs (AMD EPYC, Intel Xeon).", "a search for a fragment's poses among spectators with the learned potential PET-MAD (100 atoms): 532 s on 16 vCPUs (AMD EPYC).", "rev-vdW-DF2 search for a saddle and its ends in our DFT code, with the learned potential PET-MAD choosing the steps (100 atoms): 739 s on 16 vCPUs (AMD EPYC).", "r²SCAN+rVV10 single point on a slab in our DFT code, with a search for lower electronic states, 2 runs (88 to 100 atoms): 154 to 181 s each on 16 vCPUs (AMD EPYC).", "optB88-vdW single point on a slab in our DFT code, with a search for lower electronic states, 2 runs (88 to 100 atoms): 70 to 76 s each on 16 vCPUs (AMD EPYC).", "RPBE single point on a slab in our DFT code, with a search for lower electronic states, 2 runs (88 to 100 atoms): 59 to 101 s each on 16 vCPUs (AMD EPYC, Intel Xeon).", "rev-vdW-DF2 force constants of an adsorbate by finite differences in our DFT code, 2 runs (100 atoms): 1,212 to 1,889 s each on 16 vCPUs (Intel Xeon)."]}